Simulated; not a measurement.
{"reaction": "[Co(C₃H₂O₄)(H₂O)₄]⁺ ⇌ [Co(C₃H₂O₄)(OH)(H₂O)₃] + H⁺", "what": "Loss of a proton from Co(III) with 1 × malonate, at a net charge of +1", "ligand": {"name": "malonate", "as_a_neutral_molecule": "C₃H₄O₄", "SMILES_without_its_movable_protons,_and_with_its_donors_numbered": "[O-:1]C(=[O:2])CC([O-:3])=[O:4]"}, "about": "An equilibrium in water at 25 °C and infinite dilution, of the sort that decides what wet etches, cleans and polishes dissolve and keep in solution. A complex here has one central atom, and is given in its lowest form found, with whatever number of bound waters that has. Ions and ligands are crossed to fill series, so many of these species would really precipitate, polymerise or react further, or form too slowly to be seen, and none of that is considered.", "series": ["Loss of a proton from M(III) with 1 × malonate, at a net charge of +1", "Loss of a proton from Co(III) with 1 × L, at a net charge of +1", "Loss of a proton from Co(III) with n × malonate, at a net charge of +3 − 2n", "Loss of a proton from Co(III) with 1 × malonate, at a net charge of q"], "method": {"solvent": "There are two models of the water, both inside a continuum. The fuller one gives each solute 12 explicit outer waters, beyond any that are bound to its centre. The other has no outer waters. The continuum has no hydrogen bonds, and hydrates small or highly charged ions too weakly, so without outer waters a reaction that neutralises charge is often too favourable by many powers of ten.", "structures": "The learned potential OrbMol-v2, with a cheap continuum and corrections from DFT, searched the number of bound waters, the donors, the protons' places, the shape and the conformation. The lowest forms were then relaxed in B3LYP-D4 by PySCF, in C-PCM water with SMD's radii, with def2-SVP on H to F, def2-TZVP on heavier atoms (less the main groups' f functions), and diffuse functions on N, chalcogens and halogens. They were ranked by their free energy in ωB97M-V, the main method, less 8 kJ/mol for each bound water, which is our estimate of its gain from outer waters. The lowest was given outer waters, as were any close second and any likely form with one or two more bound waters, which may last only among outer ones. The lowest of those was then taken, by that method and the potential's vibrations, or by DFT's own where those were in doubt. It's used in every method. The model with no outer waters uses the form from which that cluster was begun, which needn't be its own lowest. Except under its clusters, a species is described below as it is with no outer waters.", "outer_waters": "The learned potential searched about 250 arrangements of the outer waters on that form, and B3LYP-D4 relaxed the whole of the likeliest cluster in which the solute keeps its protons and ligands. Its vibrations are from one-sided differences of DFT's forces, less the potential's estimate of their anharmonic error. A solute X has the chemical potential of X(H₂O)₁₂, less that of (H₂O)₁₂ at a twelfth of the liquid's concentration. One minimum so stands for the liquid's many arrangements. Bound waters may come off as it relaxes, which leaves more than 12 outer ones, and those further ones are subtracted at water's own chemical potential. The solute's conformation isn't searched again among the waters, so it may keep an inner hydrogen bond that they would really open. A free ligand, or an ion with only water's ligands, usually has the mean of two or three independent searches. Any CCSD(T) value with outer waters is ωB97M-V's, plus what CCSD(T) changes in the reaction without them, in which each proton is for this counted as H₃O⁺ less H₂O. There is none if a species has another form among the waters.", "free_energies": "All methods share the terms for nuclear motion: a rigid rotor with B3LYP-D4's unscaled harmonic vibrations, from differences of its forces, with Grimme's free-rotor entropy for modes under about 100 cm⁻¹. Small imaginary wavenumbers, which waters' nearly free turns often give, count as real. The terms include the spin's multiplicity and the symmetry number, which for a complex and its clusters is that of its donors on the nearest ideal polyhedron, halved if it's chiral and its ligand isn't. A linear complex has the whole molecule's, if that is larger. Other forms, conformers and orbital degeneracy aren't counted. Solutes are at 1 mol/L, and water is the pure liquid.", "stand_ins": "So it searched again, with a closed-shell element standing in for the centre, for the forms of [Co(C₃H₂O₄)(H₂O)₄]⁺, and for the forms of [Co(C₃H₂O₄)(OH)(H₂O)₃]. DFT relaxed both results with the real element, and the second was taken if it was clearly lower or a new form.", "energies": "Final energies are single points by PySCF, in the def2-TZVPD basis with density fitting, in SMD's continuum of water at 25 °C, with SMD18's radii for Br and I and at least 2 Å for each metal. Elements past Kr have def2's scalar-relativistic core potentials, and there is no other relativity, no spin–orbit coupling and no counterpoise correction. The second continuum is C-PCM, with 1.2 times the van der Waals radii (1.32 Å for H, and at least 2.4 Å for metals) and no surface tensions. The values in a vacuum are on the same structures. There most ions with two or more negative charges don't bind their last electrons, which only the basis holds in. CCSD(T) is a composite estimate of its basis limit in a vacuum, with ωB97M-V's solvation energy added: Hartree–Fock in quadruple zeta, MP2's correlation extrapolated from triple and quadruple zeta (both by PySCF), and Psi4's DLPNO-CCSD(T) less its local MP2 in triple zeta, with its normal cut-offs, but for a tight one on pairs and looser ones on triples. The bases are jun-cc-pV(n+d)Z for H, B to F and Al to Cl, cc-pwCVnZ for the d block, and aug-cc-pwCVnZ less its highest diffuse shell for the heavier p block, with core potentials from Cu on. The d block's outer cores and the heavier p block's d shells are correlated, and other cores are frozen. On 14 small reactions of ours, the local approximation was 0.014 eV (0.6% of their mean size) from canonical CCSD(T) on average, and at most 0.04 eV (3%), and bound every complex a little too weakly.", "water": "With outer waters, a water molecule's chemical potential is the step from (H₂O)₁₂ to (H₂O)₁₃, by the means of about 16 searches of each. Without them, it's that of one molecule in the continuum, at 55.34 mol/L.", "protons": "With outer waters, the proton's chemical potential is calculated, as the step from (H₂O)₁₂ to H⁺(H₂O)₁₂. Without them it isn't calculated: its hydration free energy is −1112.5 kJ/mol, which Tissandier and colleagues derived from measurements (as given by Kelly, Cramer and Truhlar, J. Phys. Chem. B 111, 408).", "properties": "Charges, spins and Wiberg's bond orders are of ωB97M-V's orbitals in SMD, in intrinsic atomic orbitals that are built on the free atoms' Hartree–Fock orbitals. The frontier levels are that calculation's too, where the lowest empty one is often a diffuse state, and the dipole is about the centre of mass.", "tests": "Of 464 species that were searched again with twice the starts, 13 came out over 14 kJ/mol lower with outer waters, which is 2.5 powers of ten in a constant, and 13 as much higher. The largest fall was 25 kJ/mol. Of 925 searches of outer waters on ions that had several, 1 ended over 25 kJ/mol above their middle one, or the lower of two. Such a stray is left out, but wouldn't be noticed in a complex with a ligand, which nearly always has only one. In 189 reactions with no outer waters, ωB97M-V/def2-QZVPPD was 2.9 kJ/mol from the main method on average (4.2% of their free energies' mean size). In 189 reactions with no outer waters, ωB97M-V by Psi4 was 0.9 kJ/mol from the main method on average (1.3% of their free energies' mean size).", "runs": "The runs below include those on rival forms, whose warnings needn't apply to the forms that are used."}, "doubts": ["Some of these results are doubtful; see the notes after them."], "results": [{"model": "with 12 outer waters", "equation": "[Co(C₃H₂O₄)(H₂O)₄]⁺ ⇌ [Co(C₃H₂O₄)(OH)(H₂O)₃] + H⁺", "known_error": "Against 183 pKa values of complexes and oxoacids that were measured, or follow from measured constants, ωB97M-V's values with 12 outer waters were 1.6 powers of ten off on average (26% of their mean size), with a mean error of −0.3. The other methods' average misses were: PBE0-D3(BJ) 2.2, r²SCAN-D4 2.6, CCSD(T) 2.1 (on 81). Between like-charged cases that differ only in the ion or the ligand, the 1548 changes were off by 55% of their measured mean size, and 90% of the 1221 of a power of ten or more had the right sign. Within one oxidation state, the 563 changes were off by 80% of their measured mean size, and 85% of the 362 of a power of ten or more had the right sign. The check of ωB97M-V, whose marks were 2 powers of ten, 50% and 85%, was missed. For the 50 with this case's charges, the mean error was −0.1, with a standard deviation of 2.5. Too few have this ion or this ligand to give an error for those.", "scatter": "Independent searches of one solute's outer waters scatter by about 6 kJ/mol, which here is a standard deviation of about 1.4 in the value.", "pKa": {"ωB97M-V": 5.5, "PBE0-D3(BJ)": 5.2, "r²SCAN-D4": 4.4, "CCSD(T)": 5.9}, "agreement": "The 4 methods agree in sign, and span 1.5, or 27% of ωB97M-V's value. They share the structures and the model of the water, whose errors aren't in that spread."}, {"model": "with no outer waters", "equation": "[Co(C₃H₂O₄)(H₂O)₄]⁺ ⇌ [Co(C₃H₂O₄)(OH)(H₂O)₃] + H⁺", "known_error": "Against 184 pKa values of complexes and oxoacids that were measured, or follow from measured constants, ωB97M-V's values with no outer waters were 3.7 powers of ten off on average (61% of their mean size), with a mean error of −1.6. The other methods' average misses were: PBE0-D3(BJ) 3.7, r²SCAN-D4 3.6, LC-ωPBE-D3(BJ) 3.8, CCSD(T) 4.3 (on 98). Between like-charged cases that differ only in the ion or the ligand, the 1583 changes were off by 91% of their measured mean size, and 87% of the 1256 of a power of ten or more had the right sign. Within one oxidation state, the 564 changes were off by 118% of their measured mean size, and 85% of the 363 of a power of ten or more had the right sign. The check of ωB97M-V, whose marks were 2 powers of ten, 50% and 85%, was missed. For the 50 with this case's charges, the mean error was −2.6, with a standard deviation of 3.1. Too few have this ion or this ligand to give an error for those.", "pKa": {"ωB97M-V": 0.8, "PBE0-D3(BJ)": 3.6, "r²SCAN-D4": 2.3, "LC-ωPBE-D3(BJ)": 3.5, "CCSD(T)": 2.8}, "agreement": "The 5 methods agree in sign, and span 2.8. They share the structures and the model of the water, whose errors aren't in that spread.", "in_another_continuum": {"ωB97M-V in C-PCM": -1.8}}], "free_energy's_parts_kJ_per_mol": {"ωB97M-V energy in a vacuum": 930.4, "ωB97M-V SMD solvation": 239.6, "the protons' cited hydration": -1112.5, "B3LYP-D4 nuclear motion, with spin and symmetry": -53.1, "total with no outer waters": 4.4, "ωB97M-V change to the model with outer waters": 27.3, "total with 12 outer waters": 31.7}, "species": [{"species": "[Co(C₃H₂O₄)(H₂O)₄]⁺", "spin": "singlet", "spins_tried": ["singlet", "quintet"], "coordination_number": 6, "shape": "octahedral", "opposite_each_other": ["H₂O and H₂O", "H₂O and carboxyl O of C₃H₂O₄", "H₂O and carboxyl O of C₃H₂O₄"], "bonds_to_the_centre": [{"donor": "carboxyl O of C₃H₂O₄", "B3LYP-D4_lengths_Å": [1.854, 1.856], "ωB97M-V_bond_orders": [0.47, 0.47]}, {"donor": "H₂O", "B3LYP-D4_lengths_Å": [1.927, 1.93, 1.957, 1.957], "ωB97M-V_bond_orders": [0.34, 0.34, 0.28, 0.28]}], "ωB97M-V_charges_e": {"Co": 1.49, "C₃H₂O₄": -1.3, "H₂O, on average": 0.2}, "most_positive_proton": {"on": "O", "ωB97M-V_charge_e": 0.452, "B3LYP-D4_bond_length_Å": 0.974}, "ωB97M-V_levels_eV": {"highest filled": -10.302, "lowest empty": -0.77}, "ωB97M-V_dipole_D": 20.16, "ωB97M-V_SMD_solvation_energy_kJ_per_mol": -477.4, "CCSD_T1_diagnostic": 0.0293, "B3LYP-D4_zero_point_energy_kJ_per_mol": 418.6, "symmetry_number": 2, "searched": {"relaxations by the learned potential": 660, "constitutions ranked by DFT": 61, "forms that DFT began to relax": 22}, "other_forms": [{"form": "[Co(C₃H₃O₄)(OH)(H₂O)₄]⁺", "spin": "quintet", "shape": "octahedral", "donors": {"carboxyl O of C₃H₃O₄": 1, "H₂O": 4, "OH": 1}, "the_ligands'_movable_protons_are_on": {"carboxyl O": 1}, "free_energy_above_it_with_no_outer_waters_kJ_per_mol": {"ωB97M-V": 50.2, "PBE0-D3(BJ)": 14.2, "r²SCAN-D4": 45.8, "LC-ωPBE-D3(BJ)": 50.9}}], "B3LYP-D4_harmonic_wavenumbers_cm⁻¹": "95i 40 66 82 103 131 145 171 196 206 215 225 229 249 290 305 348 364 423 429 442 470 485 490 559 612 632 640 658 677 753 772 778 787 820 820 956 964 989 1178 1306 1324 1377 1397 1584 1587 1590 1590 1656 1681 3054 3163 3692 3699 3703 3706 3763 3772 3774 3775", "B3LYP-D4_atoms_Å": "Co 0.000 0.000 0.000; O -1.673 0.290 0.750; C -1.970 0.186 2.014; O -3.114 0.415 2.406; C -0.895 -0.259 2.988; C 0.510 0.268 2.763; O 0.966 0.346 1.544; O 1.224 0.577 3.716; H -0.834 -1.359 2.907; H -1.212 -0.024 4.010; O 1.705 -0.199 -0.940; O -0.915 -0.393 -1.685; O -0.081 -1.881 0.410; O 0.048 1.877 -0.448; H 2.453 -0.165 -0.315; H 1.794 -1.046 -1.413; H -0.586 0.132 -2.437; H -1.866 -0.190 -1.615; H -0.288 -2.414 -0.379; H 0.757 -2.230 0.764; H -0.754 2.315 -0.109; H 0.797 2.330 -0.019", "its_clusters_with_outer_waters": [{"hydrogen_bonds_given_to_the_outer_waters": 8, "hydrogen_bonds_taken_from_them": 4, "ωB97M-V_charge_on_them_e": 0.5, "B3LYP-D4_bonds_to_the_centre_Å": {"carboxyl O of C₃H₂O₄": [1.865, 1.868], "H₂O": [1.927, 1.93, 1.937, 1.954]}, "ωB97M-V_chemical_potential_less_that_with_no_outer_waters_kJ_per_mol": -68.5}], "the_first_cluster's_B3LYP-D4_atoms_Å": "Co 0.000 0.000 0.000; O -1.734 0.360 0.595; C -2.126 0.430 1.819; O -3.307 0.716 2.086; C -1.152 0.133 2.942; C 0.269 0.624 2.750; O 0.816 0.545 1.587; O 0.910 1.068 3.717; H -1.094 -0.967 3.024; H -1.552 0.515 3.888; O 1.741 -0.436 -0.727; O -0.775 -0.545 -1.709; O -0.112 -1.790 0.705; O 0.142 1.814 -0.642; H 2.537 -0.197 -0.174; H 1.869 -0.187 -1.672; H -0.133 -0.374 -2.447; H -1.623 -0.046 -1.936; H -0.307 -2.462 -0.005; H 0.764 -2.037 1.130; H -0.686 2.359 -0.464; H 0.896 2.307 -0.169; O -4.214 1.875 -0.220; H -5.124 2.203 -0.174; H -4.033 1.408 0.636; O 3.502 3.393 -1.976; H 4.132 2.677 -2.151; H 2.699 3.158 -2.497; O 1.302 -0.019 -3.352; H 1.617 -0.484 -4.141; H 1.282 0.945 -3.560; O 3.281 1.961 2.559; H 3.909 2.407 3.174; H 2.499 1.676 3.089; O 5.038 3.248 4.260; H 5.854 2.749 4.427; H 5.343 4.095 3.896; O -1.923 3.408 -0.227; H -2.800 2.955 -0.266; H -1.958 4.098 -0.906; O 2.191 -2.279 1.934; H 2.618 -3.124 1.729; H 2.822 -1.586 1.629; O 1.091 2.653 -3.143; H 0.516 3.263 -3.630; H 0.613 2.427 -2.313; O 3.745 -0.158 0.973; H 3.685 0.631 1.576; H 4.675 -0.244 0.715; O 2.079 3.206 0.395; H 2.565 2.795 1.148; H 2.714 3.265 -0.356; O -0.882 -3.329 -1.346; H -0.188 -3.813 -1.821; H -0.961 -2.472 -1.813; O -3.015 0.654 -2.381; H -2.857 1.367 -3.019; H -3.486 1.083 -1.626"}, {"species": "[Co(C₃H₂O₄)(OH)(H₂O)₃]", "spin": "singlet", "spins_tried": ["singlet", "quintet"], "coordination_number": 6, "shape": "octahedral", "opposite_each_other": ["H₂O and OH", "H₂O and carboxyl O of C₃H₂O₄", "H₂O and carboxyl O of C₃H₂O₄"], "bonds_to_the_centre": [{"donor": "carboxyl O of C₃H₂O₄", "B3LYP-D4_lengths_Å": [1.867, 1.869], "ωB97M-V_bond_orders": [0.44, 0.44]}, {"donor": "OH", "B3LYP-D4_lengths_Å": [1.845], "ωB97M-V_bond_orders": [0.59]}, {"donor": "H₂O", "B3LYP-D4_lengths_Å": [1.969, 1.97, 2.011], "ωB97M-V_bond_orders": [0.27, 0.27, 0.22]}], "ωB97M-V_charges_e": {"Co": 1.46, "C₃H₂O₄": -1.38, "H₂O, on average": 0.16, "OH": -0.56}, "most_positive_proton": {"on": "O", "ωB97M-V_charge_e": 0.444, "B3LYP-D4_bond_length_Å": 0.973}, "ωB97M-V_levels_eV": {"highest filled": -10.07, "lowest empty": 0.084}, "ωB97M-V_dipole_D": 19.35, "ωB97M-V_SMD_solvation_energy_kJ_per_mol": -237.8, "CCSD_T1_diagnostic": 0.0291, "B3LYP-D4_zero_point_energy_kJ_per_mol": 384.2, "symmetry_number": 1, "searched": {"relaxations by the learned potential": 620, "constitutions ranked by DFT": 65, "forms that DFT began to relax": 29}, "other_forms": [{"form": "[Co(C₃H₂O₄)(OH)(H₂O)₃]", "spin": "quintet", "shape": "octahedral", "donors": {"carboxyl O of C₃H₂O₄": 2, "H₂O": 3, "OH": 1}, "free_energy_above_it_with_no_outer_waters_kJ_per_mol": {"ωB97M-V": 23.1, "PBE0-D3(BJ)": -15.3, "r²SCAN-D4": 16.2, "LC-ωPBE-D3(BJ)": 20.3}}, {"form": "[Co(C₃H₂O₄)(OH)(H₂O)₄]", "spin": "singlet", "shape": "octahedral", "donors": {"carboxyl O of C₃H₂O₄": 1, "OH": 1, "H₂O": 4}, "free_energy_above_it_with_no_outer_waters_kJ_per_mol": {"ωB97M-V": 32.6, "PBE0-D3(BJ)": 28.1, "r²SCAN-D4": 27.3, "LC-ωPBE-D3(BJ)": 35.0}}], "B3LYP-D4_harmonic_wavenumbers_cm⁻¹": "62 78 99 107 131 153 180 186 193 201 211 220 245 264 286 305 339 351 386 416 420 460 479 555 579 594 610 641 643 726 741 756 776 820 951 959 962 989 1179 1304 1345 1372 1416 1575 1582 1591 1631 1654 3062 3159 3697 3721 3724 3773 3787 3795 3797", "B3LYP-D4_atoms_Å": "Co 0.000 0.000 0.000; O -1.031 -0.965 -1.224; C -0.585 -1.524 -2.305; O -1.342 -2.154 -3.053; C 0.881 -1.366 -2.667; C 1.885 -1.442 -1.530; O 1.593 -0.890 -0.395; O 2.973 -2.002 -1.704; H 0.987 -0.361 -3.110; H 1.147 -2.098 -3.437; O -1.614 0.967 0.582; O -0.392 -1.436 1.353; O 1.009 0.993 1.370; O 0.290 1.349 -1.225; H -2.427 0.455 0.428; H -1.677 1.744 -0.003; H -0.910 -2.148 0.941; H -0.932 -1.123 2.099; H 1.780 0.485 1.679; H 0.487 1.198 2.165; H 1.079 1.828 -0.928", "its_clusters_with_outer_waters": [{"hydrogen_bonds_given_to_the_outer_waters": 6, "hydrogen_bonds_taken_from_them": 7, "ωB97M-V_charge_on_them_e": 0.06, "B3LYP-D4_bonds_to_the_centre_Å": {"carboxyl O of C₃H₂O₄": [1.882, 1.887], "OH": [1.864], "H₂O": [1.942, 1.954, 2.006]}, "ωB97M-V_chemical_potential_less_that_with_no_outer_waters_kJ_per_mol": -48.3}], "the_first_cluster's_B3LYP-D4_atoms_Å": "Co 0.000 0.000 0.000; O -0.698 -0.953 -1.471; C -0.014 -1.414 -2.462; O -0.580 -1.946 -3.432; C 1.495 -1.287 -2.455; C 2.176 -1.423 -1.109; O 1.623 -0.951 -0.057; O 3.291 -1.985 -1.042; H 1.729 -0.275 -2.825; H 1.925 -2.003 -3.164; O -1.706 0.915 0.149; O -0.696 -1.424 1.229; O 0.604 0.984 1.577; O 0.727 1.312 -1.108; H -2.207 0.966 -0.721; H -1.594 1.846 0.471; H -1.467 -1.892 0.808; H -1.044 -0.992 2.049; H 1.568 0.818 1.810; H 0.045 0.746 2.363; H 0.223 2.126 -0.966; O -1.220 0.148 3.358; H -2.022 0.692 3.376; H -0.934 0.024 4.304; O -2.675 -2.479 -0.274; H -2.237 -1.951 -0.973; H -3.524 -2.037 -0.119; O -3.154 1.096 -2.056; H -2.802 1.767 -2.660; H -3.181 0.259 -2.589; O -0.186 -0.222 5.806; H 0.732 -0.299 5.433; H -0.176 0.578 6.353; O -3.226 -1.209 -3.532; H -3.767 -1.887 -3.099; H -2.299 -1.553 -3.485; O 4.561 -3.107 -3.228; H 5.434 -3.366 -2.900; H 4.110 -2.704 -2.450; O 3.260 1.824 -0.471; H 2.299 1.656 -0.714; H 3.385 2.780 -0.565; O 1.541 -2.576 2.739; H 2.392 -2.436 2.266; H 0.851 -2.251 2.129; O 2.181 -0.606 4.554; H 1.912 -1.325 3.927; H 2.468 0.115 3.969; O 3.198 0.768 2.045; H 3.536 -0.148 1.915; H 3.356 1.215 1.175; O 3.984 -1.879 1.584; H 4.839 -2.284 1.788; H 3.852 -1.969 0.605; O -0.919 3.333 1.090; H -1.348 3.702 1.877; H -0.159 2.820 1.430"}], "notes_on_the_results": {"doubts": ["[Co(C₃H₂O₄)(H₂O)₄]⁺: In a cluster with outer waters: It has an imaginary wavenumber of 112i cm⁻¹, which was counted as real, so it may not be a minimum."]}, "run_times": ["a search by a learned potential (OrbMol-v2, with a cheap continuum), with single points and forces by B3LYP-D4 in C-PCM water in PySCF, 4 runs (24 to 25 atoms): 629 to 4,499 s each on 16 vCPUs (AMD EPYC, Intel Xeon).", "relaxation of the likeliest forms by B3LYP-D4 in C-PCM water, in PySCF, 7 runs (21 to 25 atoms): 181 to 2,753 s each on 8 vCPUs (AMD EPYC).", "a search by a learned potential (OrbMol-v2, with a cheap continuum and a closed-shell stand-in for the centre), with single points and forces by B3LYP-D4 in C-PCM water in PySCF, 2 runs (24 to 25 atoms): 1,081 to 1,172 s each on 16 vCPUs (AMD EPYC).", "relaxation of the likeliest forms by B3LYP-D4 in C-PCM water, in PySCF (25 atoms): 2,762 s on 16 vCPUs (AMD EPYC).", "a search by a learned potential (OrbMol-v2, with a cheap continuum), with single points by B3LYP-D4 in C-PCM water in PySCF (3 atoms): 18 s on 8 vCPUs (AMD EPYC).", "relaxation of the likeliest forms by B3LYP-D4 in C-PCM water, in PySCF (3 atoms): 17 s on 4 vCPUs (AMD EPYC).", "vibrations by B3LYP-D4 in C-PCM water, in PySCF (3 atoms): 5 s on 4 vCPUs (AMD EPYC).", "def2-TZVPD single points in PySCF, in four functionals in SMD water, and in ωB97M-V also in C-PCM and a vacuum, 15 runs (3 to 24 atoms): 11 to 1,860 s each on 4 vCPUs (AMD EPYC, Intel Xeon).", "def2-TZVPD single points in PySCF, in four functionals in SMD water, and in ωB97M-V also in C-PCM and a vacuum, 2 runs (25 atoms): 1,118 to 1,253 s each on 8 vCPUs (Intel Xeon).", "vibrations by B3LYP-D4 in C-PCM water, in PySCF, 6 runs (21 to 25 atoms): 611 to 1,682 s each on 16 vCPUs (AMD EPYC, Intel Xeon).", "a search of outer waters by a learned potential (OrbMol-v2, with a cheap continuum), 2 runs (57 to 58 atoms): 831 to 1,192 s each on 32 vCPUs (AMD EPYC, Intel Xeon).", "relaxation with outer waters by B3LYP-D4 in C-PCM water, in PySCF, 2 runs (57 to 58 atoms): 1,301 to 1,491 s each on 16 vCPUs (Intel Xeon).", "vibrations with outer waters by B3LYP-D4 in C-PCM water, in PySCF, 6 runs (57 to 58 atoms): 2,159 to 4,185 s each on 32 vCPUs (AMD EPYC, Intel Xeon).", "def2-TZVPD single points in PySCF, in three functionals in SMD water, 2 runs (57 to 58 atoms): 1,445 to 1,524 s each on 32 vCPUs (AMD EPYC)."]}